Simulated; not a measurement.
{"formula": "CaGe2O5", "space_group": "P-1", "property": "point defect", "of": {"defect": "Tb on Ca's site"}, "method": {"name": "HSE06 supercell at one k-point, with the atoms held where r²SCAN left them after a search in PBEsol, and corrected for its size, with the 4f electrons of Tb held in the core, as many as Tb³⁺ has", "program": "VASP 6.6.1, with our DFT code for the band gap and the permittivities, and pydefect 0.10.1 for the correction", "known_error": "This sort of defect wasn't checked systematically, but donors' levels deeper than 0.1 eV were 0.3 eV from measured ones on average, and anion vacancies' 0.5 eV; any level at which the 4f shell of Tb gains or loses an electron is missing, and so is any charge that needs one."}, "notes": ["Charges from +1 to −1 were calculated, in a supercell of 80 atoms whose images lie 9.9 Å apart. There, at one mean-value k-point, away from Γ, VASP relaxed eight defect structures with PBEsol, and then, with r²SCAN, the best at each charge that the defect held. A relaxation stops, often at its first step in the second functional, once it is predicted to gain under 4 meV more in the first or 8 meV in the second, and that gain is counted. One that runs out of steps may have up to 50 meV left. The size correction (after Kumagai and Oba) uses a static permittivity of 10.7 to 12.1 by axis.", "The 4f electrons of Tb are held in the core, so any band edge, level or trapping that they would bring is left out.", "A DX centre isn't ruled out, since the search has missed that deep state of charge −1 in other such donors. Only the nearest neighbours are listed, so longer bonds may be left out.", "The remaining notes are on the crystal's structure and ground state.", "The gap in r²SCAN is typically 20 to 30% too narrow, by our tests."], "caution": "Some of these results are doubtful; see the notes after them.", "structure": {"cell": {"a": 5.424, "b": 5.536, "c": 6.882, "alpha": 105.19, "beta": 101.96, "gamma": 106.73}, "sites": [["Ca", "2i", 0.3387, 0.6807, 0.2308], ["Ge", "1a", 0, 0, 0], ["Ge", "1b", 0, 0, 0.5], ["Ge", "2i", 0.3113, 0.6807, 0.7421], ["O", "2i", 0.068, 0.9299, 0.2459], ["O", "2i", 0.0787, 0.6851, 0.8849], ["O", "2i", 0.2597, 0.3571, 0.5812], ["O", "2i", 0.3, 0.8867, 0.589], ["O", "2i", 0.3777, 0.2346, 0.0656]], "relaxed_in": "r²SCAN", "starting_structure": "a measured one from the Crystallography Open Database"}, "values": {"host_band_gap_eV": 4.62, "stable_charges": [1, 0], "transition_levels": [{"charges": "+1/0", "above_valence_band_eV": 4.58, "below_conduction_band_eV": 0.04, "kind": "shallow donor"}]}, "ground_state": {"method": "r²SCAN", "program": "our DFT code", "energy_above_hull_meV_per_atom": 0, "magnetic_order": "none"}, "notes_on_the_results": {"notes": ["VASP then ran HSE06 on two of the defect's structures and on the perfect cell, with the atoms held. Those are the states that were stable in r²SCAN or might become so, and the hybrid hasn't tested any other charge. The valence-band top is the perfect cell's highest level, moved by r²SCAN's step from its k-point to the true top, and the gap of 4.6 eV is HSE06's by our DFT code.", "As the Fermi level rises through the gap, the defect's charge goes from +1 to 0. (+1/0) is shallow: no deeper state of its electron was found, and a hydrogen-like model with a calculated band mass of 0.36 free-electron masses binds it by roughly 0.039 eV. No negative state was found to be stable in the gap.", "Counting from the valence-band top, the study from r²SCAN's energies, in the same gap, has (+1/0) shallow, about 0.039 eV from the conduction-band bottom by a hydrogen-like model.", "At a charge of +1, it has 8 O at 2.27 to 2.70 Å, where Ca had 8 O at 2.29 to 2.85 Å.", "In HSE06 some of the charge is in a band at a charge of 0, so that state is left out.", "These further numbers aren't settled. A state at a charge of 0 isn't counted, since some of the charge is in a band. If it is counted, then by HSE06's own states, at +1 and 0, (+1/0) lies 0.42 eV inside the conduction band. The energy of so spread an electron depends on the cell. At its one k-point, the perfect crystal's lowest empty level lies 0.75 eV above the conduction-band bottom, and the electron gains up to 0.14 eV by exchange with itself.", "A shallow level's depth isn't the hybrid's own, since the model takes its mass and permittivity from the study in r²SCAN. HSE06 often makes so wide a gap too narrow, by a few tenths of an eV or, in the widest, by over 2 eV, so levels may lie further from one edge or both than is given, and one just inside the true gap may be missed.", "Another form of this crystal is 2 meV per atom lower, so this one may be unstable to a distortion that this supercell can't hold."]}, "run_times": {"this_property": ["Our DFT code, r²SCAN single point (16 atoms, 60 k-points): 7 s on 4 vCPUs (AMD EPYC).", "Our DFT code, HSE06 single point with band energies (16 atoms, 36 k-points, bands at 1 k-point): 27 s on 16 vCPUs (AMD EPYC).", "Our DFT code, r²SCAN single point with band energies (16 atoms, 120 k-points, bands at 4 k-points): 8 s on 16 vCPUs (AMD EPYC).", "Our DFT code, r²SCAN DFPT Γ-point phonons, permittivity and Born charges with their ground state (16 atoms, 60 k-points, 60-point k-mesh for the density and further k-points of its own for the field's response): 38 s on 16 vCPUs (AMD EPYC).", "pydefect, finite-size charge corrections, 15 runs: 2 to 5 s each on 4 vCPUs, summing to 46 s.", "Its runs, timed or not, include those on the perfect crystal, and the semilocal search for the defect's structures."]}}